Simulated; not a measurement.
{"formula": "MnZr4(PO4)6", "space_group": "R-3", "property": "orbital make-up of the electronic states", "method": {"name": "r²SCAN+U (U = 1.7 eV on Mn), with Löwdin's projections of the states", "program": "our DFT code", "known_error": "In our tests on eleven compounds of Cr to Ni, VASP's U, which acts on other orbitals than our DFT code's, gave the d states 1 to 9 points more of the valence edge, in one made the lowest empty state another band's, and moved the d states' centre up by up to 0.4 eV and the anion's p down by up to 0.6 in the five where those were compared, while another choice of orbitals often changes a share by 10 to 60% of itself."}, "notes": ["Our DFT code projects the states on free atoms' orbitals, made orthogonal by Löwdin's method, and our own script averages over energy, so counts and shares are approximate.", "A shell's centre is the mean energy of the middle 80% of its filled states, over all its element's atoms, and its marks are the means around their 10% and 90% points. Its count includes its share of the bonds, so a formally empty shell has one too.", "What a shell has below the lowest energy that is counted, as in the 2s bands of N, O and F, is left out, so its count can be short.", "Energies are from the valence-band top, and states are counted down to −12 eV. A shell may have gaps between its marks, so its centre is a mean and needn't be a level. Weight in a distant band can pull a mark far out, and the centre too.", "The U lowers the filled states of the shell that it acts on and raises the empty ones, so these figures depend on its size.", "The shares of the highest filled and the lowest empty state are means over any states that are degenerate with them. Those within 0.3 eV can differ, since a flatter band nearby can outweigh that state.", "The rest of the states lies in shells that aren't named, such as most elements' outer s, or in no orbital, as between the atoms. Most metals' empty p shells aren't projected on, so their neighbours' counts and shares take in part of that weight.", "The remaining notes are on the crystal's structure and ground state.", "In our tests on oxides of divalent Mn or Ni, the gap in r²SCAN with a U was mostly too narrow, by up to 1.8 eV.", "r²SCAN+U can choose the wrong magnetic order, or give one to a crystal that really has none."], "caution": "The crystal's structure or ground state is in some doubt; see the notes after the results.", "structure": {"cell": {"a": 8.902, "c": 21.799}, "sites": [["Mn", "3a", 0, 0, 0], ["Zr", "6c", 0, 0, 0.1472], ["Zr", "6c", 0, 0, 0.3667], ["P", "18f", 0.0135, 0.2956, 0.7456], ["O", "18f", 0.0166, 0.1983, 0.6891], ["O", "18f", 0.02, 0.2057, 0.416], ["O", "18f", 0.0181, 0.1999, 0.8039], ["O", "18f", 0.0301, 0.8434, 0.923]], "relaxed_in": "r²SCAN+U (U = 1.7 eV on Mn)", "starting_structure": "a calculated one from the Open Quantum Materials Database"}, "values": {"filled_shells": {"Mn 3d": {"electrons_per_atom": 5.1, "centre_eV": -2.01, "lower_mark_eV": -4.0, "upper_mark_eV": -0.3}, "Zr 4d": {"electrons_per_atom": 1.7, "centre_eV": -3.95, "lower_mark_eV": -7.3, "upper_mark_eV": -1.2}, "P 3p": {"electrons_per_atom": 1.0, "centre_eV": -5.09, "lower_mark_eV": -6.1, "upper_mark_eV": -2.4}, "O 2p": {"electrons_per_atom": 5.0, "centre_eV": -2.78, "lower_mark_eV": -6.3, "upper_mark_eV": -0.5}}, "shares_within_0.3_eV_of_the_valence_band_top_percent": {"O 2p": 90, "Mn 3d": 8, "Zr 4d": 1, "the rest": 1}, "shares_within_0.3_eV_of_the_conduction_band_bottom_percent": {"Zr 4d": 57, "Mn 3d": 23, "O 2p": 7, "P 3p": 2, "the rest": 11}, "shares_of_the_highest_filled_state_percent": {"O 2p": 72, "Mn 3d": 26, "the rest": 2}, "shares_of_the_lowest_empty_state_percent": {"Zr 4d": 55, "Mn 3d": 25, "O 2p": 7, "P 3p": 1, "the rest": 11}, "other_spins_edge_below_the_valence_band_top_eV": 0.01, "other_spins_edge_above_the_conduction_band_bottom_eV": 0.27, "top_and_bottom_have_opposite_spins": true}, "ground_state": {"method": "r²SCAN+U", "program": "our DFT code", "energy_above_hull_meV_per_atom": 2, "magnetic_order": "ferromagnetic", "kind_of_order_is_decided_in_this_method": false}, "notes_on_the_results": {"notes": ["The remaining notes are on the crystal's structure and ground state.", "The magnetic order is undecided, since the lowest states are too close to rank with confidence. The spins lie 8.9 Å or more apart and hardly couple, so they would be paramagnetic at all but the lowest temperatures.", "The gap depends on the order: in r²SCAN+U and on the same k-points, another state, with opposed spins and no net moment, has a gap that is 0.06 eV wider."]}, "run_times": {"this_property": ["Our DFT code, r²SCAN+U single point with density of states (35 atoms, 4×4×4 k-mesh, 8×8×8 k-mesh for the density of states, spin-polarised): 2.2 min on 16 vCPUs (AMD EPYC)."]}}